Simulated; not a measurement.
{"series": "Ions by the loss of CO from FeCl(CO)ₙ, in the gas", "what_changes": "the number of CO ligands, n", "about": "These values are gathered from the members' own records, and the series may have further members that aren't given here. A pair of members is compared in the methods that have both. The methods disagree on it if two put it in opposite orders, each by more than any stated margin, and it's otherwise too close to tell if one is within that margin. Signs are counted likewise. A percentage is null where the mean size is within the margin. Agreement between methods doesn't show that they're right.", "quantities": [{"quantity": "the threshold at 0 K of dissociative ionisation, in eV", "methods_and_checks": ["A threshold is the least energy that an electron has to bring for the parts at rest, with no barrier or resonance calculated, and a negative one means that the step gives out energy. Single points in PySCF, in a triple-zeta basis with diffuse functions (quadruple zeta for CCSD(T)), on ωB97X-D3(BJ) structures, with a shared spin–orbit shift and, unless the value is vertical, zero-point energy. A member may never have been made. Each ion has the lowest form that any start reached. Other isomers weren't searched for, and may lie lower. The check that follows covers only the members that are marked as within it. On 16 measured thresholds of dissociative ionisation (of halomethanes, three hydrides and three carbonyls), ωB97M-V is off by a mean of 0.25 eV (2.1%), which passes the limit of 3% that was set beforehand, as do its trends."], "members": [{"member": "e⁻ + FeCl(CO) → FeCl⁺ + CO + 2 e⁻", "note": "In the reference determinant of B2GP-PLYP-D3(BJ), FeCl(CO) is a mixture of spins (⟨S²⟩ is 4.22, against 3.75 for a pure quartet), which makes B2GP-PLYP-D3(BJ) less sure.", "ωB97M-V": 9.37, "PBE0-D3(BJ)": 9.66, "r²SCAN-D4": 10.1, "B2GP-PLYP-D3(BJ)": 9.3, "CCSD(T)": 9.57}, {"member": "e⁻ + FeCl(CO)2 → FeCl(CO)⁺ + CO + 2 e⁻", "note": "The methods disagree on the spin of FeCl(CO)2: the doublet is lower in r²SCAN-D4 and B2GP-PLYP-D3(BJ), by up to 0.22 eV. The relaxed FeCl(CO)2 is taken as the quartet in every method. In the reference determinant of B2GP-PLYP-D3(BJ), FeCl(CO)2 is a mixture of spins (⟨S²⟩ is 4.12, against 3.75 for a pure quartet), which makes B2GP-PLYP-D3(BJ) less sure.", "ωB97M-V": 8.76, "PBE0-D3(BJ)": 9.06, "r²SCAN-D4": 9.63, "B2GP-PLYP-D3(BJ)": 8.8, "CCSD(T)": 8.82}, {"member": "e⁻ + FeCl(CO)3 → FeCl(CO)2⁺ + CO + 2 e⁻", "note": "The methods disagree on the spin of FeCl(CO)3: the quartet is lower in ωB97M-V, by up to 0.09 eV. The relaxed FeCl(CO)3 is taken as the doublet in every method. ωB97M-V is 0.47 eV from CCSD(T) for this value, so the main value is unsure. Its own record has more doubts.", "ωB97M-V": 8.2, "PBE0-D3(BJ)": 8.61, "r²SCAN-D4": 9.52, "B2GP-PLYP-D3(BJ)": 9.14, "CCSD(T)": 8.67}, {"member": "e⁻ + FeCl(CO)4 → FeCl(CO)3⁺ + CO + 2 e⁻", "note": "ωB97M-V lies 0.52 eV outside the other functionals' range for this value, so the main value is unsure. In smaller compounds of transition metals where it did so, CCSD(T) usually lay towards the others.", "ωB97M-V": 8.26, "PBE0-D3(BJ)": 8.78, "r²SCAN-D4": 9.83, "B2GP-PLYP-D3(BJ)": 9.54}], "agreement": {"margin": 0.05, "all methods": {"on_each_member's_sign": {"agree": 4, "disagree": 0}, "on_each_pair's_order": {"agree": 3, "disagree": 3}}, "PBE0-D3(BJ) against ωB97M-V": {"on_each_member's_sign": {"agree": 4, "disagree": 0}, "on_each_pair's_order": {"agree": 6, "disagree": 0}, "mean_difference": 0.38, "mean_absolute_difference_as_percent_of_the_mean_size": 4.4, "mean_absolute_difference_in_changes_between_members_as_percent_of_their_mean_size": 20.0}, "r²SCAN-D4 against ωB97M-V": {"on_each_member's_sign": {"agree": 4, "disagree": 0}, "on_each_pair's_order": {"agree": 5, "disagree": 1}, "mean_difference": 1.12, "mean_absolute_difference_as_percent_of_the_mean_size": 13.0, "mean_absolute_difference_in_changes_between_members_as_percent_of_their_mean_size": 74.1}, "B2GP-PLYP-D3(BJ) against ωB97M-V": {"on_each_member's_sign": {"agree": 4, "disagree": 0}, "on_each_pair's_order": {"agree": 3, "disagree": 3}, "mean_difference": 0.548, "mean_absolute_difference_as_percent_of_the_mean_size": 6.7, "mean_absolute_difference_in_changes_between_members_as_percent_of_their_mean_size": 123.4}, "CCSD(T) against ωB97M-V": {"on_each_member's_sign": {"agree": 3, "disagree": 0}, "on_each_pair's_order": {"agree": 3, "disagree": 0}, "mean_difference": 0.243, "mean_absolute_difference_as_percent_of_the_mean_size": 2.8, "mean_absolute_difference_in_changes_between_members_as_percent_of_their_mean_size": 35.0}}}, {"quantity": "the threshold at 0 K of dissociative attachment, with the electron on what remains, in eV", "methods_and_checks": ["A threshold is the least energy that an electron has to bring for the parts at rest, with no barrier or resonance calculated, and a negative one means that the step gives out energy. Single points in PySCF, in a triple-zeta basis with diffuse functions (quadruple zeta for CCSD(T)), on ωB97X-D3(BJ) structures, with a shared spin–orbit shift and, unless the value is vertical, zero-point energy. A member may never have been made. Each ion has the lowest form that any start reached. Other isomers weren't searched for, and may lie lower. Thresholds of attachment aren't checked against measurements."], "members": [{"member": "e⁻ + FeCl(CO) → FeCl⁻ + CO", "note": "In the reference determinant of B2GP-PLYP-D3(BJ), FeCl(CO) is a mixture of spins (⟨S²⟩ is 4.22, against 3.75 for a pure quartet), which makes B2GP-PLYP-D3(BJ) less sure.", "ωB97M-V": -0.21, "PBE0-D3(BJ)": 0.17, "r²SCAN-D4": 0.46, "B2GP-PLYP-D3(BJ)": -0.18, "CCSD(T)": -0.08}, {"member": "e⁻ + FeCl(CO)2 → FeCl(CO)⁻ + CO", "note": "The methods disagree on the spin of FeCl(CO)2: the doublet is lower in r²SCAN-D4 and B2GP-PLYP-D3(BJ), by up to 0.22 eV. The relaxed FeCl(CO)2 is taken as the quartet in every method. In the reference determinant of B2GP-PLYP-D3(BJ), FeCl(CO)2 is a mixture of spins (⟨S²⟩ is 4.12, against 3.75 for a pure quartet), which makes B2GP-PLYP-D3(BJ) less sure. Its own record has more doubts.", "ωB97M-V": -0.66, "PBE0-D3(BJ)": -0.51, "r²SCAN-D4": -0.41, "B2GP-PLYP-D3(BJ)": -0.54, "CCSD(T)": -0.95}, {"member": "e⁻ + FeCl(CO)3 → FeCl(CO)2⁻ + CO", "note": "The methods disagree on the spin of FeCl(CO)3: the quartet is lower in ωB97M-V, by up to 0.09 eV. The relaxed FeCl(CO)3 is taken as the doublet in every method. The double hybrid lies 0.80 eV outside the other functionals' range for this value. Either side may be wrong, as where one determinant describes a species badly. Its own record has more doubts.", "ωB97M-V": -1.31, "PBE0-D3(BJ)": -1.32, "r²SCAN-D4": -1.27, "B2GP-PLYP-D3(BJ)": -0.47, "CCSD(T)": -1.25}, {"member": "e⁻ + FeCl(CO)4 → FeCl(CO)3⁻ + CO", "note": "The double hybrid lies 0.91 eV outside the other functionals' range for this value. Either side may be wrong, as where one determinant describes a species badly. In the reference determinant of B2GP-PLYP-D3(BJ), FeCl(CO)3⁻ is a mixture of spins (⟨S²⟩ is 3.06, against 2.00 for a pure triplet), which makes B2GP-PLYP-D3(BJ) less sure.", "ωB97M-V": -1.64, "PBE0-D3(BJ)": -1.7, "r²SCAN-D4": -1.72, "B2GP-PLYP-D3(BJ)": -0.73}], "agreement": {"margin": 0.05, "all methods": {"on_each_member's_sign": {"agree": 3, "disagree": 1}, "on_each_pair's_order": {"agree": 5, "disagree": 1}}, "PBE0-D3(BJ) against ωB97M-V": {"on_each_member's_sign": {"agree": 3, "disagree": 1}, "on_each_pair's_order": {"agree": 6, "disagree": 0}, "mean_difference": 0.115, "mean_absolute_difference_as_percent_of_the_mean_size": 15.7, "mean_absolute_difference_in_changes_between_members_as_percent_of_their_mean_size": 30.0}, "r²SCAN-D4 against ωB97M-V": {"on_each_member's_sign": {"agree": 3, "disagree": 1}, "on_each_pair's_order": {"agree": 6, "disagree": 0}, "mean_difference": 0.22, "mean_absolute_difference_as_percent_of_the_mean_size": 27.2, "mean_absolute_difference_in_changes_between_members_as_percent_of_their_mean_size": 49.8}, "B2GP-PLYP-D3(BJ) against ωB97M-V": {"on_each_member's_sign": {"agree": 4, "disagree": 0}, "on_each_pair's_order": {"agree": 5, "disagree": 1}, "mean_difference": 0.475, "mean_absolute_difference_as_percent_of_the_mean_size": 49.7, "mean_absolute_difference_in_changes_between_members_as_percent_of_their_mean_size": 68.0}, "CCSD(T) against ωB97M-V": {"on_each_member's_sign": {"agree": 3, "disagree": 0}, "on_each_pair's_order": {"agree": 3, "disagree": 0}, "mean_difference": -0.0333, "mean_absolute_difference_as_percent_of_the_mean_size": 22.0, "mean_absolute_difference_in_changes_between_members_as_percent_of_their_mean_size": 38.2}}}]}